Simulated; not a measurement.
{"formula": "La2S3", "space_group": "P2_1/m", "property": "electric field gradients and quadrupole couplings", "method": {"name": "r²SCAN+rVV10", "program": "dft", "known_error": "In our tests on 74 crystals, 83 quadrupole couplings of various elements lay typically 10% from the measured ones, and within 25% four times in five, though small ones can be far off."}, "notes": ["The gradients are for atoms at rest. Vzz is the tensor's principal value of largest size. A coupling is the size of eQVzz/h, for the isotope's tabulated quadrupole moment Q (Stone, IAEA, INDC(NDS)-0833, 2021). A site's number counts its element's sites in the structure's order.", "The remaining notes are on the crystal's structure and ground state.", "The gap in r²SCAN+rVV10 is typically 20 to 30% too narrow, by our tests."], "caution": "Some of these results are doubtful; see the notes after them.", "values": {"sites": {"La1": {"Vzz_1e21_V_per_m2": -3.89, "asymmetry": 0.95, "Vzz_axis": "towards a neighbouring S", "isotope": "139La", "quadrupole_coupling_size_MHz": 19.4, "highest_NQR_line_MHz": 3.75}, "La2": {"Vzz_1e21_V_per_m2": 5.09, "asymmetry": 0.59, "Vzz_axis": "at 57° to its shortest bond (to S)", "isotope": "139La", "quadrupole_coupling_size_MHz": 25.4, "highest_NQR_line_MHz": 5.24}, "La3": {"Vzz_1e21_V_per_m2": 7.6, "asymmetry": 0.82, "Vzz_axis": "along a", "isotope": "139La", "quadrupole_coupling_size_MHz": 37.9, "highest_NQR_line_MHz": 7.53}, "La4": {"Vzz_1e21_V_per_m2": -6.51, "asymmetry": 0.75, "Vzz_axis": "at 16° to its shortest bond (to S)", "isotope": "139La", "quadrupole_coupling_size_MHz": 32.4, "highest_NQR_line_MHz": 6.53}, "S1": {"Vzz_1e21_V_per_m2": -2.37, "asymmetry": 0.06, "isotope": "33S", "quadrupole_coupling_size_MHz": 3.98, "highest_NQR_line_MHz": 1.99}, "S2": {"Vzz_1e21_V_per_m2": 0.71, "asymmetry": 0.39, "isotope": "33S", "quadrupole_coupling_size_MHz": 1.19, "highest_NQR_line_MHz": 0.608}, "S3": {"Vzz_1e21_V_per_m2": 1.18, "asymmetry": 0.85, "isotope": "33S", "quadrupole_coupling_size_MHz": 1.98, "highest_NQR_line_MHz": 1.1}, "S4": {"Vzz_1e21_V_per_m2": -2.2, "asymmetry": 0.39, "isotope": "33S", "quadrupole_coupling_size_MHz": 3.69, "highest_NQR_line_MHz": 1.89}, "S5": {"Vzz_1e21_V_per_m2": 1.79, "asymmetry": 1.0, "isotope": "33S", "quadrupole_coupling_size_MHz": 3.0, "highest_NQR_line_MHz": 1.73}, "S6": {"Vzz_1e21_V_per_m2": -3.33, "asymmetry": 0.02, "isotope": "33S", "quadrupole_coupling_size_MHz": 5.59, "highest_NQR_line_MHz": 2.8}}}, "structure": {"cell": {"a": 11.457, "b": 4.194, "c": 11.813, "beta": 107.46}, "sites": [["La", "2e", 0.0471, 0.25, 0.188], ["La", "2e", 0.1625, 0.25, 0.5834], ["La", "2e", 0.4335, 0.25, 0.3295], ["La", "2e", 0.6831, 0.25, 0.0075], ["S", "2e", 0.1109, 0.25, 0.9591], ["S", "2e", 0.4027, 0.25, 0.5638], ["S", "2e", 0.4756, 0.25, 0.109], ["S", "2e", 0.7444, 0.25, 0.7791], ["S", "2e", 0.8133, 0.25, 0.2535], ["S", "2e", 0.9171, 0.25, 0.5999]], "relaxed_in": "r²SCAN+rVV10", "starting_structure": "a calculated one from the Open Quantum Materials Database"}, "ground_state": {"method": "r²SCAN+rVV10", "program": "dft", "energy_above_hull_meV_per_atom": 53, "magnetic_order": "none"}, "notes_on_the_results": {"notes": ["Where the asymmetry is near 1, Vzz's sign and axis say little.", "The remaining notes are on the crystal's structure and ground state.", "The crystal lies 53 meV per atom above another structure of this formula, a measured one (COD 1527122) in space group Pnma."]}, "run_times": {"this_property": ["r²SCAN+rVV10 single point with electric field gradients (20 atoms, 84 k-points): 18 s on 16 vCPUs (Intel Xeon)."]}}